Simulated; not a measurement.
{"formula": "Mn(BH4)2", "space_group": "I4_1/acd", "property": "relaxed structure and formation energy", "method": {"name": "r²SCAN", "program": "dft", "known_error": "On compounds other than oxides and halides in our tests, it missed measured formation enthalpies by 0.06 eV per atom and volumes by 1.6% on average. Its competing phases and elements may have used any of our builds. Put on one zero, their energies agreed within 0.13 meV per atom in nine of ten, but about one magnetic run in fifty ended in another state."}, "notes": ["A learned potential took the relaxation's first steps, and DFT finished it. No distortion of lower symmetry was looked for, except any that an order of spins or orbitals brings, so the crystal may be unstable against one.", "The hull is built from a list of measured and predicted phases of these elements, in the same method. Most of those were relaxed by a learned potential and then loosely by DFT, which in a few left the potential's cell as it was.", "In our tests the cohesive energies of 22 transition metals missed by 0.4 eV per atom on average, and a compound carries its elements' errors in proportion.", "The formation energy leaves out zero-point energy, which matters with so much hydrogen.", "A label such as H1 counts that element's sites, in the structure's order.", "Through its 8 H, Mn shares edges with 4 B. Through its 4 H, B shares edges with 2 Mn.", "r²SCAN can choose the wrong magnetic order, or give one to a crystal that really has none."], "caution": "Some of these results are doubtful; see the notes after them.", "structure": {"origin_choice": 2, "cell": {"a": 7.684, "c": 12.105}, "sites": [["Mn", "8a", 0, 0.25, 0.375], ["B", "16e", 0.0213, 0, 0.25], ["H", "32g", 0.0742, 0.0071, 0.831], ["H", "32g", 0.115, 0.1271, 0.2377]], "relaxed_in": "r²SCAN", "before_relaxation": {"source": "a calculated one from the Materials Cloud three-dimensional crystals database, as copied in the data set Massive Atomic Diversity", "space_group": "I4_1/acd", "origin_choice": 2, "cell": {"a": 7.575, "c": 11.797}, "sites": [["Mn", "8a", 0, 0.25, 0.375], ["B", "16e", 0.0182, 0, 0.25], ["H", "32g", 0.0794, 0.0068, 0.8341], ["H", "32g", 0.1149, 0.1299, 0.2369]]}}, "values": {"formation_energy_eV_per_atom": -0.121, "energy_above_hull_meV_per_atom": 0, "cohesive_energy_eV_per_atom": 3.24, "band_gap_eV": 3.55, "gap_is_direct": true, "least_direct_gap_eV": 3.55, "density_g_per_cm3": 1.57, "volume_Å3_per_atom": 8.12, "magnetic_order": "antiferromagnetic", "kind_of_order_is_decided_in_this_method": true, "net_moment_μB_per_formula_unit": 0.0, "dimensions_of_bonding": 3, "is_polar": false, "nearest_neighbours_Å": {"B–H": 1.22, "Mn–H": 2.02}, "neighbours": {"Mn": "8 H (4 at 2.02 and 4 at 2.11 Å)", "B": "4 H (2 at 1.22 and 2 at 1.23 Å)", "H1": "1 B at 1.23 Å and 1 Mn at 2.02 Å", "H2": "1 B at 1.22 Å and 1 Mn at 2.11 Å"}, "lowest_mixture_of_other_formulas": [{"formula": "H2", "share_of_atoms": 0.628}, {"formula": "MnB12H12", "space_group": "C2/c", "share_of_atoms": 0.207, "formation_energy_eV_per_atom": -0.204, "structure_is_by_analogy": true}, {"formula": "MnB", "space_group": "Pnma", "share_of_atoms": 0.165, "formation_energy_eV_per_atom": -0.468, "structure_is_from": "the Materials Project"}], "energy_above_that_mixture_meV_per_atom": -1}, "measured": ["Measured: volume 8.51 Å³/atom (295 K, diffraction)."], "notes_on_the_results": {"notes": ["The formation energy is relative to antiferromagnetic δ-Mn (lower in r²SCAN than its usual form), α-rhombohedral B and H₂ molecules.", "Another structure of this formula, a measured one (COD 4002642) in space group I4_1/acd too, lies 3 meV per atom above the crystal, which counts as a tie, and has nearly the same volume.", "The band gap is direct, at Γ.", "Without a U, the gap in r²SCAN of a compound with moments on an open d shell can be several times too narrow."]}, "run_times": {"relaxation_and_ground_state": ["The learned potential PET-OMat, first guess at the structure, which DFT may not use (44 atoms): 16 s on 4 vCPUs (AMD EPYC).", "r²SCAN single point, 5 runs (44 atoms, spin-polarised): from 11 s (3×3×3 k-mesh) to 16 s (3×3×3 k-mesh, light settings) on 4 vCPUs (AMD EPYC), summing to 61 s.", "r²SCAN single point, 9 runs (spin-polarised): from 5 s (44 atoms, 3×3×3 k-mesh, light settings) to 15 s (44 atoms, 5×5×5 k-mesh) on 16 vCPUs (AMD EPYC), summing to 94 s.", "r²SCAN relaxation (44 atoms, 3×3×3 k-mesh, spin-polarised, 7 steps): 14 s on 16 vCPUs (AMD EPYC).", "r²SCAN single point with band energies, 2 runs (44 atoms, 5×5×5 k-mesh, spin-polarised): 9 s (bands at 3 k-points) and 14 s (bands at 34 k-points) on 16 vCPUs (AMD EPYC).", "Together these used 40 vCPU-minutes."]}}